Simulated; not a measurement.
{"series": "XPS lines: The electrode's outermost N site at interface 1, in a stack of monoclinic HfO₂(010) between TiN(001) electrodes with 7.5 more O per nm², by what takes it", "what_changes": "what takes it. The atom with the hole differs too, as each member says", "about": "These values are gathered from the members' own records, and the series may have further members that aren't given here. A pair of members is compared in the methods that have both. The methods disagree on it if two put it in opposite orders, each by more than any stated margin, and it's otherwise too close to tell if one is within that margin. Signs are counted likewise. A percentage is null where the mean size is within the margin. Agreement between methods doesn't show that they're right.", "quantities": [{"quantity": "the change that the defect makes in an atom's N 1s binding energy, in eV", "methods_and_checks": ["XPS binding energies by ΔSCF in VASP 6.6.1, with plane waves to 420 eV and PAW potentials, in the meta-GGA r²SCAN, the meta-GGA LAK and the GGA PBEsol, each self-consistent. A binding energy is the total energy with one core electron taken from one atom, less the ground state's, with the atoms held. The valence electrons relax about the hole. The hole is spherical and has no spin, and the other core electrons are frozen, so there are no multiplets, spin–orbit splittings, satellites or widths. The structures were relaxed beforehand in our DFT code's r²SCAN. The runs have the one k-point (¼, ¼, 0), 0.2 eV of Gaussian smearing and no spin. The electron goes to the Fermi level, so the cell stays neutral. The hole's periodic images are removed by this study's own model of a Gaussian charge between grounded plates, with the oxide's calculated optical permittivity. The metal's electrons screen the hole, partly on its own atom, whose gain is counted in the bands within about 1 eV of the Fermi level. Holes are made only in the metal and within about 5.5 Å of it, since in so small a cell a further one and its images can pull the oxide's conduction band down to the Fermi level. The defect has the lowest form that a search found near its site, from starts that were built by rule or proposed by learned potentials. It's named as it was built, and its bonds show what it became. Only a few of the added and near atoms have a hole. Most near ones were picked for a bond to an added atom or for the largest change of their potential in our DFT code, so they aren't typical. The Fermi level sets its charge. Its own images are removed by that model too, with the static permittivity and a charge that is fitted to the far atoms' levels. Each binding energy is calculated as a difference from the same line in a gas, and put on an absolute scale by the measured N 1s at 405.56 eV in NH₃ (as given in Huang, J. Chem. Theory Comput., 20, 7990, 2024). A shift uses no measured value. Against measurements, this study's HSE06 values (r²SCAN's at metals) were off on average by 0.32 eV (28.4%) in 55 shifts of atoms at interfaces or defects (with the right sign in 50 of the 51 of 0.3 eV or more), 0.33 eV (12.1%) in 16 shifts between layers (with the right sign in 16 of the 16 of 0.3 eV or more) and 0.42 eV (42% of a typical shift of 1 eV) in 38 lines counted from another element's or from a metal's Fermi level. Our marks are 25% with nine right signs in ten for each of the first two groups, and 0.5 eV for the third. By those, the first misses. Without GeO₂'s values, whose miss led us to change Ge's PAW file, the first group was 0.29 eV (26.6%) off, and the first misses. 49 more measured values have no calculated one. A measured peak's assignment to a bonding is itself often inferred, and some were measured on another shell, as Ga's and Ge's 3d. As a test of the frozen core, HSE06's shifts between gas molecules were set against all-electron ΔSCF in PySCF: N 1s was, on average over 5 shifts, 0.07 eV (2%) off. Each value is one atom's, in one small model, and atoms of one bonding differ by a few tenths of an eV in a glass. The core is frozen but for the hole."], "members": [{"member": "Al in place of N (built at N106), in the electrode's outer plane at interface 1: N116, bonded to the added Al, with bonds to five Ti and one Al", "note": "With the defect, Al305 lies 2.0 Å from the site of N106, on which it was put; the added Al305 has taken the site of Ti118, which has moved by 2.3 Å; N99 has moved onto the site of N106; 27 bonds beyond the defect's own atoms have formed or broken, so the changes include a rearrangement of the stack.", "r²SCAN": 1.03, "LAK": 1.06, "PBEsol": 0.99}, {"member": "O in place of N (built at N106), 0.3 Å into the electrode from the electrode's outer plane at interface 1: N99, 2.9 Å from the defect's centre, with bonds to five Ti", "r²SCAN": 0.21, "LAK": 0.21, "PBEsol": 0.22}], "agreement": {"margin": 0.1, "all methods": {"on_each_member's_sign": {"agree": 2, "disagree": 0}, "on_each_pair's_order": {"agree": 1, "disagree": 0}}, "LAK against r²SCAN": {"on_each_member's_sign": {"agree": 2, "disagree": 0}, "on_each_pair's_order": {"agree": 1, "disagree": 0}, "mean_difference": 0.015, "mean_absolute_difference_as_percent_of_the_mean_size": 2.4, "mean_absolute_difference_in_changes_between_members_as_percent_of_their_mean_size": 3.7}, "PBEsol against r²SCAN": {"on_each_member's_sign": {"agree": 2, "disagree": 0}, "on_each_pair's_order": {"agree": 1, "disagree": 0}, "mean_difference": -0.015, "mean_absolute_difference_as_percent_of_the_mean_size": 4.0, "mean_absolute_difference_in_changes_between_members_as_percent_of_their_mean_size": 6.1}}}, {"quantity": "the change that the defect makes in an atom's Ti 2p binding energy, in eV", "methods_and_checks": ["XPS binding energies by ΔSCF in VASP 6.6.1, with plane waves to 420 eV and PAW potentials, in the meta-GGA r²SCAN, the meta-GGA LAK and the GGA PBEsol, each self-consistent. A binding energy is the total energy with one core electron taken from one atom, less the ground state's, with the atoms held. The valence electrons relax about the hole. The hole is spherical and has no spin, and the other core electrons are frozen, so there are no multiplets, spin–orbit splittings, satellites or widths. The structures were relaxed beforehand in our DFT code's r²SCAN. The runs have the one k-point (¼, ¼, 0), 0.2 eV of Gaussian smearing and no spin. The electron goes to the Fermi level, so the cell stays neutral. The hole's periodic images are removed by this study's own model of a Gaussian charge between grounded plates, with the oxide's calculated optical permittivity. The metal's electrons screen the hole, partly on its own atom, whose gain is counted in the bands within about 1 eV of the Fermi level. Holes are made only in the metal and within about 5.5 Å of it, since in so small a cell a further one and its images can pull the oxide's conduction band down to the Fermi level. The defect has the lowest form that a search found near its site, from starts that were built by rule or proposed by learned potentials. It's named as it was built, and its bonds show what it became. Only a few of the added and near atoms have a hole. Most near ones were picked for a bond to an added atom or for the largest change of their potential in our DFT code, so they aren't typical. The Fermi level sets its charge. Its own images are removed by that model too, with the static permittivity and a charge that is fitted to the far atoms' levels. Each binding energy is calculated as a difference from the same line in a gas, and put on an absolute scale by the measured Ti 2p₃/₂ at 465.4 eV in TiCl₄ (as given in Kahk, Faraday Discuss., 236, 364, 2022). A shift uses no measured value. Against measurements, this study's HSE06 values (r²SCAN's at metals) were off on average by 0.32 eV (28.4%) in 55 shifts of atoms at interfaces or defects (with the right sign in 50 of the 51 of 0.3 eV or more), 0.33 eV (12.1%) in 16 shifts between layers (with the right sign in 16 of the 16 of 0.3 eV or more) and 0.42 eV (42% of a typical shift of 1 eV) in 38 lines counted from another element's or from a metal's Fermi level. Our marks are 25% with nine right signs in ten for each of the first two groups, and 0.5 eV for the third. By those, the first misses. Without GeO₂'s values, whose miss led us to change Ge's PAW file, the first group was 0.29 eV (26.6%) off, and the first misses. 49 more measured values have no calculated one. A measured peak's assignment to a bonding is itself often inferred, and some were measured on another shell, as Ga's and Ge's 3d. As a test of the frozen core, HSE06's shifts between gas molecules were set against all-electron ΔSCF in PySCF: Ti 2p was, in one shift, 0.29 eV (7%) too large. Each value is one atom's, in one small model, and atoms of one bonding differ by a few tenths of an eV in a glass. The core is frozen but for the hole."], "members": [{"member": "Al in place of N (built at N106), in the electrode's outer plane at interface 1: Ti110, 4.0 Å from the defect's centre, with bonds to three N and three O", "note": "With the defect, Al305 lies 2.0 Å from the site of N106, on which it was put; the added Al305 has taken the site of Ti118, which has moved by 2.3 Å; N99 has moved onto the site of N106; 27 bonds beyond the defect's own atoms have formed or broken, so the changes include a rearrangement of the stack.", "r²SCAN": 0.12, "LAK": 0.11, "PBEsol": 0.14}, {"member": "O in place of N (built at N106), 0.3 Å into the electrode from the electrode's outer plane at interface 1: Ti110, bonded to the added O, with bonds to three N and three O", "r²SCAN": 0.16, "LAK": 0.14, "PBEsol": 0.18}, {"member": "a vacancy of N (built at N106), in the electrode's outer plane at interface 1: Ti111, 2.6 Å from the defect's centre, with bonds to four N and two O", "note": "With the defect, O294 lies 2.7 Å from its own site in the clean stack; O122 lies 1.6 Å from its own site in the clean stack; O294 has moved onto the site of N106; 16 bonds beyond the defect's own atoms have formed or broken, so the changes include a rearrangement of the stack.", "r²SCAN": -0.58, "LAK": -0.59, "PBEsol": -0.54}], "agreement": {"margin": 0.1, "all methods": {"on_each_member's_sign": {"agree": 3, "disagree": 0}, "on_each_pair's_order": {"agree": 2, "disagree": 0, "too_close_to_tell": 1}}, "LAK against r²SCAN": {"on_each_member's_sign": {"agree": 3, "disagree": 0}, "on_each_pair's_order": {"agree": 2, "disagree": 0, "too_close_to_tell": 1}, "mean_difference": -0.0133, "mean_absolute_difference_as_percent_of_the_mean_size": 4.7, "mean_absolute_difference_in_changes_between_members_as_percent_of_their_mean_size": 1.4}, "PBEsol against r²SCAN": {"on_each_member's_sign": {"agree": 3, "disagree": 0}, "on_each_pair's_order": {"agree": 2, "disagree": 0, "too_close_to_tell": 1}, "mean_difference": 0.0267, "mean_absolute_difference_as_percent_of_the_mean_size": 9.3, "mean_absolute_difference_in_changes_between_members_as_percent_of_their_mean_size": 2.7}}}]}